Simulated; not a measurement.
{"subject": "a clean grain boundary", "material": "HfO2 (monoclinic)", "boundary": "(310) twin boundary", "method": "Plane-wave PAW DFT in our DFT code, at 0 K, without vibrations or spin–orbit coupling. The cell is a periodic bicrystal of 228 atoms, with two equivalent boundaries about 16 Å apart. r²SCAN relaxed its atoms (to 0.01 eV/Å, from a shaken start in place of the program's test for saddles) and its third vector, with the other two held at r²SCAN's bulk lattice. The boundary's energy is the bicrystal's excess over the perfect crystal, on the same k-points in the plane. The work of separation is the energy to part one boundary into two faces in the same repeat, so it has no plastic work and no larger reconstruction. The faces are as the cut leaves them, and may keep part of the boundary. r²SCAN relaxed the faces on a coarser mesh, and their energy is on the bicrystal's. The values in HSE06 and PBEsol are single points on r²SCAN's structures, scaled evenly to each method's own bulk volume. The bicrystal's mesh has 6 k-points (4 in HSE06), a Gaussian smearing of 0.01 eV is extrapolated to none, and the smooth cutoff's middle is 540 eV in r²SCAN, 510 eV in HSE06 and 510 eV in PBEsol. The search for lower electronic states was on for these energies.", "search": "Potentials only proposed the structures. 4,012 trials, many with annealing, varied the grains' slide and the boundary's number of atoms, in one coincidence cell alone, at the crystal's own composition. Most ran on the learned potential NEP89, and the learned potential PET-MAD ranked the best. The first two searches, which were independent, ended on the same energy. r²SCAN relaxed 4 candidates, and this is the lowest that ended soundly, or the simplest within 0.003 J/m² plus 0.7% of it. The cut is the weakest that the potential found among 73 from an anneal on formal charges.", "lab_check": "Too few measurements could be compared to pass or fail our energies of oxides' boundaries. The mean error of r²SCAN was 0.83 J/m² for 2 loosely measured polycrystals, MgO and Al₂O₃ (45% of their size). Two or three ordered boundaries stood for each.", "our_tests": "These are of samples from all our crystals. Of 62 boundaries searched again, about three times as long and from other seeds, 4 fell by 3 to 5% in energy and no other by over 1%. In 30, grains 1.7 times as thick changed the energy by 1.3% on average (at most 6.5%), and the excess volume by 0.03 Å (10% of its mean). Relaxing 13 again, with no symmetry and the program's own tolerances and test for saddles, left 12 within 0.5%, while one grain of the other transformed. On six, VASP's r²SCAN was within 3% of our DFT code's in the work of separation, and in the energy within 4%, or 0.003 J/m² for a twin of 0.02.", "doubts": ["Its work of separation is an upper bound, as a larger repeat or a further search may find a weaker cut.", "Some of these results are doubtful; see the notes after them."], "geometry": {"relation": "The upper grain is the lower one turned by 180° about the boundary's normal.", "disorientation_deg": 144, "lower_grain's_directions": {"x": "[001]"}, "r²SCAN_lattice_constants_A": [5.113, 5.182, 5.295], "r²SCAN_beta_deg": 99.5, "space_group": "P2₁/c", "in_series": ["twins by 180° about the boundary's normal"]}, "boundary_energy_J_m2": {"r²SCAN": 1.722, "HSE06": 1.676, "PBEsol": 1.666}, "work_of_separation_J_m2": {"r²SCAN": 2.5, "HSE06": 2.26, "PBEsol": 2.31}, "agreement": "The methods agree on the sign of the boundary's energy, and span 3% of r²SCAN's value. The methods agree on the sign of the work of separation, and span 10% of r²SCAN's value.", "r²SCAN_plain_faces": {"about": "r²SCAN relaxed the perfect crystal's slab, 14 Å thick or more and in its smallest repeat, at the flat cut on this plane that the potential found weakest. Where the grains' planes differ, it's the mean of their two slabs. Those faces may be polar, and then lie far above the reconstructed ones that a real crystal would have. The work to those faces is the work of that cleaving less the boundary's energy.", "work_of_cleaving_the_perfect_crystal_J_m2": 4.73, "work_of_separation_to_those_faces_J_m2": 3.0}, "r²SCAN_form": {"about": "A bond joins unlike atoms within 2.81 Å, so any between like atoms go uncounted. An atom is disturbed if its nearest shells, of twelve or more atoms, lie, as a root mean square, over a tenth of the shortest bond from their places in either grain. A hole's radius is the distance from its middle to the nearest nucleus. Counts are for one boundary.", "excess_volume_A3_per_A2": 0.41, "repeat_in_coincidence_cells": 1, "repeat's_area_A2": 86.5, "the_boundary's_plane_is": "no mirror or glide plane", "disturbed_atoms_per_nm2": 57.8, "net_bonds_missing_per_nm2": 9.2, "bonds_cut_in_separation_per_nm2": 18.5, "shortest_distances_A": {"bicrystal": {"Hf–Hf": 2.97, "Hf–O": 1.92, "O–O": 2.38}, "bulk": {"Hf–Hf": 3.31, "Hf–O": 2.04, "O–O": 2.53}}, "roomiest_hole's_radius_A": {"bicrystal": 2.34, "bulk": 2.03}}, "r²SCAN_sites": {"about": "The 12 most disturbed of the boundary's unlike sites, and then the bulk's. The bulk's charges and moments are each element's mean.", "columns": ["element", "height_over_the_boundary_A", "in_each_repeat", "bonds", "shortest_bond_A", "mean_bond_A", "voronoi_volume_A3", "bader_charge_e"], "rows": [["Hf", 0.2, 1, 6, 2.0, 2.1, 10.1, 2.65], ["Hf", -0.33, 1, 6, 2.02, 2.12, 11.2, 2.71], ["O", -0.06, 1, 3, 2.08, 2.09, 15.7, -1.35], ["O", -0.04, 1, 3, 2.08, 2.12, 14.1, -1.34], ["O", -1.24, 1, 3, 2.07, 2.09, 14.4, -1.38], ["O", 0.38, 1, 3, 2.02, 2.1, 13.7, -1.34], ["O", 0.08, 1, 3, 2.0, 2.09, 13.0, -1.35], ["O", -1.05, 1, 4, 2.11, 2.23, 13.0, -1.4], ["O", 2.32, 1, 3, 2.0, 2.03, 12.9, -1.3], ["O", 1.78, 1, 4, 2.16, 2.27, 13.4, -1.39], ["O", 1.41, 1, 3, 2.01, 2.08, 13.3, -1.36], ["Hf", 0.14, 1, 6, 2.01, 2.06, 9.5, 2.67], ["Hf", "bulk", null, 7, 2.04, 2.15, 9.2, 2.73], ["O", "bulk", null, 4, 2.14, 2.2, 12.2, -1.36], ["O", "bulk", null, 3, 2.04, 2.08, 13.2, -1.36]]}, "band_edges_eV": {"about": "The bicrystal's levels are of its sampled k-points alone, which can miss their extremes by tenths of an eV, and a level within about 0.05 eV of an edge can't be told from it. The grains' edges are the perfect crystal's, aligned by the potentials at the atoms in their middles, and where the grains differ, the edge nearer to midgap is taken, and their offset alone narrows the cell's gap. A level beyond its edge, or a gap wider than the crystal's, comes from that sampling or the thin grains, and means only that no level was found in the gap there.", "r²SCAN": {"gap": 3.9, "the_perfect_crystal's_gap": 4.59, "highest_filled_level_over_the_valence_edge": 0.59, "lowest_empty_level_over_the_conduction_edge": 0.0, "upper_grain's_edges_over_the_lower's": -0.09}, "HSE06": {"gap": 4.95, "the_perfect_crystal's_gap": 5.71, "highest_filled_level_over_the_valence_edge": 0.59, "lowest_empty_level_over_the_conduction_edge": -0.08, "upper_grain's_edges_over_the_lower's": -0.09}, "PBEsol": {"gap": 3.42, "the_perfect_crystal's_gap": 3.97, "highest_filled_level_over_the_valence_edge": 0.55, "lowest_empty_level_over_the_conduction_edge": 0.1, "upper_grain's_edges_over_the_lower's": -0.09}}, "r²SCAN_other_forms": [{"repeat_in_coincidence_cells": 1, "boundary_energy_J_m2": 1.739, "excess_volume_A3_per_A2": 0.36}, {"repeat_in_coincidence_cells": 1, "boundary_energy_J_m2": 1.741, "excess_volume_A3_per_A2": 0.4}], "r²SCAN_structure": {"about": "The relaxed bicrystal, in Cartesian Å. One boundary lies at z = 15.60, and the other at about 1.", "cell": [[5.295, 0.0, 0.0], [-0.841, 16.343, 0.0], [0.673, 4.117, 31.203]], "atoms": ["Hf 2.33 0.82 0.63", "O 0.64 6.86 0.65", "O 2.74 15.56 0.82", "Hf 3.69 11.40 0.83", "O -0.01 15.79 0.88", "Hf 5.05 3.01 0.89", "O 4.32 13.29 0.95", "O 1.82 12.37 1.07", "O 3.31 6.21 1.09", "Hf 2.25 7.99 1.37", "O 3.47 2.28 2.08", "O 2.45 10.09 2.16", "O 0.89 1.84 2.17", "O 0.50 4.42 2.27", "Hf 4.97 6.31 2.34", "O -0.35 10.80 2.36", "Hf 4.05 14.87 2.42", "O 3.94 8.11 2.60", "Hf 1.33 11.84 3.02", "O 1.28 7.42 3.04", "Hf 2.08 3.40 3.23", "O 2.69 16.19 3.38", "O 0.07 13.48 3.50", "O 2.71 13.50 3.52", "O -0.12 16.01 3.67", "Hf 4.80 1.41 3.79", "Hf 3.99 9.69 3.87", "O 4.85 5.92 4.33", "O 2.24 5.14 4.36", "O 3.83 3.16 4.41", "Hf 1.41 14.99 4.55", "O 2.69 11.17 4.64", "O 1.18 2.46 4.65", "O 0.09 11.11 4.82", "Hf 1.32 6.83 5.04", "Hf 4.06 12.90 5.19", "O 2.60 8.51 5.22", "O -0.07 8.59 5.24", "Hf 3.91 4.75 5.69", "O 4.82 1.00 5.80", "O 3.11 14.61 5.82", "O 1.34 16.51 5.99", "O 0.46 13.82 6.00", "Hf 1.35 10.01 6.16", "Hf 1.28 1.89 6.62", "O 2.72 6.28 6.62", "O 0.09 6.22 6.71", "Hf 4.02 7.95 6.94", "O 2.54 3.59 6.99", "O 5.20 3.66 6.99", "Hf 3.08 16.18 7.15", "O 4.02 12.35 7.17", "O 3.11 9.72 7.35", "O 1.37 11.58 7.46", "O 0.49 8.88 7.68", "Hf 1.33 5.06 7.98", "Hf 0.46 13.34 7.99", "O 2.73 1.35 8.19", "O 5.36 1.29 8.25", "O 4.39 15.05 8.38", "O 1.73 15.00 8.44", "Hf 3.99 3.00 8.64", "Hf 3.12 11.29 8.66", "O 3.97 7.47 8.95", "O 3.09 4.76 9.18", "O 1.35 6.63 9.28", "O 0.43 4.00 9.47", "Hf 0.53 16.51 9.49", "O 4.55 12.68 9.64", "O 1.92 12.75 9.65", "Hf 0.44 8.39 9.70", "O 4.36 10.13 9.92", "O 1.74 10.06 10.01", "Hf 3.18 14.45 10.02", "Hf 3.11 6.34 10.47", "O 3.99 2.52 10.63", "O 2.27 16.17 10.64", "O 1.34 1.74 10.82", "O -0.37 15.34 10.83", "Hf 0.54 11.59 10.95", "O 4.53 7.75 11.39", "O 1.86 7.83 11.41", "Hf 0.39 3.45 11.45", "Hf 3.13 9.51 11.59", "O 4.37 5.23 11.82", "O 3.27 13.88 11.98", "O 1.76 5.18 11.99", "Hf 2.20 17.69 12.08", "O 0.62 13.18 12.22", "O 2.21 11.20 12.28", "O 4.90 10.43 12.30", "Hf 0.47 6.65 12.76", "Hf -0.35 14.93 12.84", "O 3.73 16.67 12.97", "O 1.74 2.84 13.11", "O 4.38 2.86 13.13", "O 0.92 16.49 13.26", "Hf 2.37 12.94 13.40", "O 3.17 8.92 13.59", "Hf 3.13 4.50 13.61", "O 0.52 8.24 14.03", "Hf -0.44 17.81 14.21", "O 4.81 5.54 14.28", "Hf 4.77 10.03 14.29", "O 3.95 11.93 14.37", "O 3.56 14.50 14.46", "O 2.01 6.26 14.47", "O 0.99 14.06 14.56", "Hf 2.20 8.35 15.27", "O 1.14 10.14 15.54", "O 2.63 3.97 15.57", "O 5.43 3.05 15.68", "Hf 4.70 13.33 15.74", "O 3.62 16.90 15.75", "Hf 0.77 4.94 15.80", "O 0.87 17.13 15.82", "O 3.82 9.48 15.98", "Hf 2.12 15.52 16.00", "O 2.88 13.47 16.73", "O 0.32 14.59 17.00", "O 4.87 11.78 17.01", "Hf 4.84 17.96 17.17", "O 4.62 5.32 17.26", "O 1.67 8.24 17.38", "Hf 0.17 9.79 17.38", "O 1.80 5.58 17.48", "Hf 3.14 4.00 17.66", "O 4.47 8.15 17.92", "O 2.26 15.77 18.10", "Hf 3.12 12.06 18.16", "O 3.11 18.47 18.17", "O 1.36 2.97 18.35", "Hf 0.37 6.64 18.60", "O 4.93 16.62 18.64", "O 1.64 10.60 18.74", "Hf 0.49 14.83 18.97", "O 4.24 10.45 19.05", "Hf 2.99 8.68 19.26", "O 4.42 13.16 19.34", "O 1.79 13.10 19.36", "Hf 3.08 16.89 19.59", "O 3.09 4.30 19.70", "O 3.88 6.95 19.89", "O 0.41 5.14 20.01", "O 1.27 7.83 20.04", "Hf 0.37 11.63 20.29", "Hf 1.31 3.39 20.40", "O 1.69 15.47 20.62", "O 4.30 15.36 20.62", "O 1.79 18.00 20.84", "O 4.44 18.09 20.88", "Hf 3.02 13.74 21.03", "Hf 3.93 5.42 21.18", "O 3.03 9.26 21.27", "O 3.92 11.95 21.47", "O 0.39 10.07 21.56", "O 1.25 12.75 21.76", "Hf 0.35 16.59 21.88", "Hf 1.29 8.30 22.06", "O 2.49 4.01 22.14", "O 5.15 3.94 22.17", "O 2.64 6.57 22.43", "O 5.30 6.65 22.47", "Hf 3.02 18.64 22.52", "Hf 3.91 10.36 22.77", "O 3.02 14.19 22.98", "O 3.90 16.88 23.06", "O 0.37 15.01 23.20", "O 1.27 17.69 23.32", "Hf 1.20 5.13 23.41", "O 5.15 8.89 23.73", "O 2.49 8.96 23.75", "Hf 1.25 13.26 23.75", "Hf 3.88 7.20 24.08", "O 2.64 11.50 24.09", "O 5.27 11.57 24.11", "Hf 3.93 15.33 24.42", "O 3.02 19.11 24.52", "O 4.75 5.45 24.63", "O 1.22 3.58 24.78", "O 2.11 6.27 24.86", "Hf 1.21 10.10 25.06", "Hf 1.27 18.16 25.31", "O 5.13 13.81 25.37", "O 2.49 13.89 25.40", "O -0.02 16.52 25.66", "O 2.64 16.45 25.70", "Hf 3.83 12.16 25.77", "Hf 4.77 3.87 25.96", "O 3.87 7.71 26.08", "O 4.74 10.39 26.28", "O 1.20 8.51 26.37", "O 2.10 11.20 26.56", "Hf 1.20 15.04 26.66", "Hf 2.11 6.72 26.81", "O -0.15 18.71 26.95", "O 2.49 18.80 27.00", "O 0.83 5.10 27.21", "O 3.44 4.99 27.22", "Hf 3.81 17.07 27.43", "Hf 4.75 8.82 27.55", "O 3.86 12.63 27.80", "O 4.72 15.32 27.82", "O 1.25 13.51 27.95", "O 2.04 16.16 28.14", "Hf 1.21 19.91 28.24", "O 3.34 7.36 28.48", "O 0.70 7.30 28.50", "Hf 2.13 11.78 28.57", "O 0.89 10.01 28.79", "Hf 4.64 5.63 28.87", "O 3.49 9.86 29.09", "O 4.65 20.18 29.19", "Hf 4.76 13.82 29.24", "O 3.76 17.49 29.49", "O 1.17 18.33 29.66", "Hf 2.01 8.40 29.68", "O 2.87 4.69 29.74", "O 0.66 12.31 29.91", "Hf 1.99 16.46 30.18", "O 3.33 14.88 30.36", "Hf 4.95 10.67 30.45", "O 3.46 12.22 30.46", "O 0.50 15.14 30.58", "Hf 4.74 18.84 30.66", "O 5.55 8.68 30.82", "O 4.80 5.87 30.84", "O 2.25 6.99 31.10"]}, "notes_on_the_results": {"doubts": ["Few or none of the search's random starts led straight to this form, so a lower one may well exist."]}, "run_times": ["search for the boundary's low forms, on the learned potential NEP89 (in LAMMPS) and the learned potential PET-MAD, 4 runs: 2,383 to 3,495 s each on 16 vCPUs (AMD EPYC).", "r²SCAN relaxation of the bulk, in our DFT code (12 atoms): 27 s on 16 vCPUs (AMD EPYC).", "r²SCAN relaxation of one form of the boundary, with single points of it and of the perfect crystal, in our DFT code, 4 runs (228 to 240 atoms): 197 to 569 s each on 32 vCPUs (AMD EPYC, AMD EPYC 9755).", "r²SCAN single points of the bicrystal and the perfect crystal, in our DFT code, 3 runs (228 to 240 atoms): 480 to 963 s each on 32 vCPUs (AMD EPYC, AMD EPYC 9755, Intel Xeon).", "search for the weakest cut, on the learned potential PET-MAD (228 atoms): 272 s on 16 vCPUs (Intel Xeon).", "r²SCAN relaxation and single point of the cleaved cell, in our DFT code, 2 runs (228 atoms): 1,930 to 2,903 s each on 32 vCPUs (AMD EPYC 9755, Intel Xeon).", "search for the weakest cut, by annealing on formal charges and then on the learned potential PET-MAD (228 atoms): 555 s on 16 vCPUs (AMD EPYC).", "r²SCAN relaxation and single point of the cleaved cell, in our DFT code (228 atoms): 51 s on one H100.", "HSE06 relaxation of the bulk, in our DFT code (12 atoms): 187 s on 16 vCPUs (AMD EPYC).", "HSE06 single points of the bicrystal and the perfect crystal, in our DFT code (228 atoms): 201 s on one H100.", "HSE06 single point of the cleaved cell, in our DFT code (228 atoms): 206 s on one H100.", "PBEsol relaxation of the bulk, in our DFT code (12 atoms): 27 s on 16 vCPUs (AMD EPYC).", "PBEsol single points of the bicrystal and the perfect crystal, in our DFT code (228 atoms): 241 s on 32 vCPUs (Intel Xeon).", "PBEsol single point of the cleaved cell, in our DFT code (228 atoms): 23 s on one H100.", "search for the perfect crystal's weakest flat cut, on the learned potential PET-MAD (108 atoms): 296 s on 8 vCPUs (AMD EPYC).", "r²SCAN relaxation and single point of the cleaved cell, in our DFT code (108 atoms): 397 s on 16 vCPUs (AMD EPYC)."]}